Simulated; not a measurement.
{"formula": "Mn4Co2GeSi", "space_group": "P-4m2", "property": "electric field gradients and quadrupole couplings", "method": {"name": "r²SCAN", "program": "dft", "known_error": "In our tests on 74 crystals, none a known magnet or with a U, 83 quadrupole couplings lay typically 10% from the measured ones, but small ones can be far off, and in four salts with nearly degenerate d orbitals Fe's Mössbauer splittings were mostly 1.6 to 3 times too large."}, "notes": ["The gradients are for atoms at rest. Vzz is the tensor's principal value of largest size. A coupling is the size of eQVzz/h, for the isotope's tabulated quadrupole moment Q (Stone, IAEA, INDC(NDS)-0833, 2021). A site's number counts its element's sites in the structure's order.", "The gradients are those of the magnetic state, whose order, uneven filling of the orbitals or slight distortion can give a site a gradient or an asymmetry that the structure's symmetry forbids. Where it makes a site's atoms differ, the largest is given. An NQR line leaves out the hyperfine field of that order, which would split it.", "The remaining notes are on the crystal's structure and ground state.", "r²SCAN puts the magnetic metals Cr, Fe and Co too low in energy beside many of their compounds, so one that has been made can seem unstable, most of all where that element is among its competing phases.", "r²SCAN can give a metal moments that are too large, or that the real one lacks, and can choose the wrong order.", "r²SCAN's large moments on Mn made several metals' volumes over 5% too large in our tests."], "caution": "The crystal's structure or ground state is in some doubt; see the notes after the results.", "structure": {"cell": {"a": 3.757, "c": 6.814}, "sites": [["Mn", "1a", 0, 0, 0], ["Mn", "1c", 0.5, 0.5, 0.5], ["Mn", "2g", 0, 0.5, 0.2553], ["Co", "2g", 0, 0.5, 0.7429], ["Ge", "1b", 0.5, 0.5, 0], ["Si", "1d", 0, 0, 0.5]], "relaxed_in": "r²SCAN", "starting_structure": "a calculated one from the Open Quantum Materials Database"}, "values": {"sites": {"Mn1": {"Vzz_1e21_V_per_m2": -1.28, "asymmetry": 0.0, "isotope": "55Mn", "quadrupole_coupling_size_MHz": 10.2, "highest_NQR_line_MHz": 3.07}, "Mn2": {"Vzz_1e21_V_per_m2": -0.46, "asymmetry": 0.0, "isotope": "55Mn", "quadrupole_coupling_size_MHz": 3.64, "highest_NQR_line_MHz": 1.09}, "Mn3": {"Vzz_1e21_V_per_m2": 1.63, "asymmetry": 0.6, "isotope": "55Mn", "quadrupole_coupling_size_MHz": 13.0, "highest_NQR_line_MHz": 3.68}, "Co": {"Vzz_1e21_V_per_m2": -0.65, "asymmetry": 0.26, "Vzz_axis": "along c", "isotope": "59Co", "quadrupole_coupling_size_MHz": 6.64, "highest_NQR_line_MHz": 1.41}, "Ge": {"Vzz_1e21_V_per_m2": 1.12, "asymmetry": 0.0, "isotope": "73Ge", "quadrupole_coupling_size_MHz": 5.31, "highest_NQR_line_MHz": 0.884}, "Si": {"Vzz_1e21_V_per_m2": 0.13, "asymmetry": 0.0}}}, "ground_state": {"method": "r²SCAN", "program": "dft", "energy_above_hull_meV_per_atom": 106, "magnetic_order": "ferrimagnetic"}, "notes_on_the_results": {"notes": ["By Löwdin's projections, Co's d orbitals hold 7.98 electrons, and dxy + dx²−y² − (dxz + dyz)/2 − dz² is −0.08, with z along the axis of Vzz. These counts move charge from anions to cations, so they compare only between sites with like neighbours, and to about 0.03 electron. A positive imbalance makes Vzz more positive, but uneven p orbitals, which aren't counted, often outweigh it.", "At Mn1, Mn2, Mn3, Ge and Si, a coarser mesh of k-points may change the gradient by up to a quarter, or by 0.04 × 10²¹ V/m² where it is small.", "The remaining notes are on the crystal's structure and ground state.", "The crystal's relaxation moved far from the starting structure."]}, "run_times": {"this_property": ["r²SCAN single point with electric field gradients, 2 runs (8 atoms, spin-polarised): 60 s (1,960 k-points) and 1.7 min (4,096 k-points) on 16 vCPUs (AMD EPYC).", "r²SCAN single point (8 atoms, 968 k-points, spin-polarised): 2.6 min on 4 vCPUs (AMD EPYC).", "Together these used 54 vCPU-minutes."]}}